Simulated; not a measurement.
{"formula": "Nb5Mo5Si6", "space_group": "Cm", "property": "Bader charges", "method": {"name": "r²SCAN, with Bader's analysis of the density", "program": "our DFT code", "known_error": "In our tests on over 100 crystals, our DFT code's and VASP's mean charges of an element differed by 0.01 e in the median, and by about 0.3 e at most, in perchlorates, where our DFT code's match a calculation with all the electrons."}, "notes": ["Sites are numbered by element in the order of the structure's list, and are given only where an element's atoms differ by 0.05 e or more.", "A Bader charge is not an oxidation state: in a salt it's usually smaller, and in an alloy it also counts how the atoms share the space.", "Our own script averages the atoms' charges, and gives any maximum of the density on a bond between two like atoms of a non-metal or metalloid to those atoms.", "Electrons between the atoms, as in an electride, count as an atom's unless the density has a maximum there."], "values": {"mean_charges_e": {"Nb": 0.8, "Mo": 0.24, "Si": -0.86}, "charges_of_unlike_sites_e": {"Nb1": 0.92, "Nb2": 0.85, "Nb3": 0.85, "Nb4": 0.68, "Mo1": 0.23, "Mo2": 0.23, "Mo3": 0.21, "Mo4": 0.23, "Mo5": 0.29, "Si1": -0.89, "Si2": -0.91, "Si3": -0.98, "Si4": -0.88, "Si5": -0.76}, "mean_basin_volumes_Å3": {"Nb": 14.0, "Mo": 15.6, "Si": 15.5}}, "structure": {"cell": {"a": 13.852, "b": 5.01, "c": 9.787, "beta": 134.79}, "sites": [["Nb", "2a", 0, 0, 0], ["Nb", "2a", 0.1545, 0, 0.7058], ["Nb", "2a", 0.5006, 0, 0.5542], ["Nb", "4b", 0.0769, 0.2497, 0.3525], ["Mo", "2a", 0.2984, 0, 0.147], ["Mo", "2a", 0.3567, 0, 0.7027], ["Mo", "2a", 0.6521, 0, 0.1514], ["Mo", "2a", 0.7992, 0, 0.9983], ["Mo", "2a", 0.8574, 0, 0.5604], ["Si", "2a", 0.2445, 0, 0.3497], ["Si", "2a", 0.4116, 0, 0.0173], ["Si", "2a", 0.7443, 0, 0.6867], ["Si", "2a", 0.9047, 0, 0.3493], ["Si", "4b", 0.0794, 0.2519, 0.857]], "relaxed_in": "r²SCAN", "starting_structure": "a calculated one from the Materials Project"}, "ground_state": {"method": "r²SCAN", "program": "our DFT code", "energy_above_hull_meV_per_atom": 60, "magnetic_order": "none"}, "run_times": {"this_property": ["Our DFT code, r²SCAN single point with Bader charges (16 atoms, 375 k-points): 29 s on 16 vCPUs (AMD EPYC)."]}}